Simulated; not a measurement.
{"formula": "WTe2", "space_group": "Pmn2_1", "property": "the optical frequencies, with the atoms that move in each", "method": {"name": "lattice dynamics at Γ, starting from the crystal as relaxed in HSE06+D3", "program": "our DFT code", "run_in": "HSE06+D3", "as_run": ["Our DFT code calculated the vibrations at Γ from displacements in HSE06+D3, for the relaxed crystal. No second code here has checked a metal's vibrations in a hybrid."], "in_general": "The harmonic frequencies at the zone centre of the primitive cell are calculated in the ground state's own method and magnetic order, for a metal or an insulator. They leave out the longitudinal shift, anharmonicity and the rest of the zone, so they can't show that a crystal is stable. Against 15 or more crystals' measurements, r²SCAN's and HSE06's highest frequency was typically 2 or 3% off, more if soft. Our DFT code gives the force constants, or VASP the forces on displaced atoms, from which our own scripts take them. The scripts impose the crystal's symmetry and the acoustic sum rule, and find the modes."}, "notes": ["Our DFT code calculated the vibrations at Γ from displacements in HSE06+D3, for the relaxed crystal. No second code here has checked a metal's vibrations in a hybrid."], "caution": "Some of these results are doubtful; see the notes after them.", "values": {"lowest_optical_vibration_at_Γ_in_cm⁻¹": 17, "highest_vibration_at_Γ_without_the_longitudinal_shift_in_cm⁻¹": 254}, "structure": {"cell": {"a": 3.435, "b": 6.19, "c": 13.362}, "sites": [["W", "2a", 0, 0.0332, 0], ["W", "2a", 0, 0.6102, 0.4841], ["Te", "2a", 0, 0.2165, 0.3845], ["Te", "2a", 0, 0.292, 0.8374], ["Te", "2a", 0, 0.639, 0.0994], ["Te", "2a", 0, 0.8646, 0.6468]], "relaxed_in": "HSE06+D3", "starting_structure": "a calculated one from the Materials Project"}, "notes_on_the_results": {"notes": ["Optical vibrations at Γ in cm⁻¹, each with the element that has the largest share of its kinetic energy: 17 (56% Te), 37 (56% Te), 39 (52% Te), 81 (82% Te), 96 (65% Te), 99 (63% Te), 99 (84% Te), 121 (98% Te), 122 (100% Te), 124 (95% Te), 125 (81% Te), 129 (93% Te), 133 (82% Te), 137 (95% Te), 140 (82% Te), 141 (92% Te), 146 (91% Te), 147 (90% Te), 152 (85% Te), 167 (53% W), 168 (51% W), 172 (89% Te), 173 (60% W), 175 (64% W), 182 (88% Te), 191 (58% Te), 193 (61% Te), 228 (76% W), 229 (79% W), 232 (67% W), 235 (63% W), 252 (51% W), 254 (52% Te).", "The lowest frequency is too near zero to tell whether the crystal would distort, since for such a vibration a real one under 20 cm⁻¹ can't be told from an imaginary one.", "Each element's frequency in cm⁻¹, if one of its atoms moved in every primitive cell, all in step, with the other atoms held, as a root mean square over sites and directions: W 171 and Te 144. That leaves out the forces between an atom and its own copies, the nearest 3.4 Å away, so an atom that moved alone could be far faster. The root mean square of all the frequencies at Γ, with the three acoustic ones as zero, is 154 cm⁻¹."], "on_the_method": {"caveats": ["The lowest frequency is too near zero to tell whether the crystal would distort, since for such a vibration a real one under 20 cm⁻¹ can't be told from an imaginary one."]}}, "run_times": {"this_calculation": ["Our DFT code, HSE06+D3 finite-difference Γ-point phonons with their ground state (12 atoms, 320 k-points): 10 h on 32 vCPUs (Intel Xeon).", "Our DFT code, r²SCAN+rVV10 single point with band energies, 4 runs (12 atoms, 160 k-points): from 10 s (bands at 22 k-points) to 34 s (bands at 490 k-points) on 16 vCPUs, summing to 95 s.", "Together these used 333 vCPU-hours."]}}